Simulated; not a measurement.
{"formula": "MgAu", "space_group": "Pm-3m", "property": "electron–phonon coupling and superconductivity", "method": {"name": "Harmonic phonons and their coupling to the electrons by linear response in PBEsol, with spin–orbit coupling, and then the isotropic Eliashberg equations, with an assumed μ* of 0.13, the conventional value (arXiv:cond-mat/9604124), which we take at the phonons' root mean square energy", "program": "dft", "known_error": "In our tests on 11 heavy superconductors it gave 0.4 to 3.4 times the measured transition temperatures, and typically 0.8 times."}, "notes": ["The mesh of phonons stands for a supercell 14 Å wide. The electrons' smearing of 0.4 eV, with which the phonons were calculated, can hide a weak charge-density wave. For the sums over the Fermi surface, the phonons and their coupling were interpolated onto a much denser mesh.", "A transition temperature of zero means that none was found down to 0.1 K.", "Our own script gets the gap at 0 K, which is Δ and not 2Δ, from the isotropic transition by Mitrović's fit, the coherence length from that gap, and the penetration depth from λ and the plasma energy, as means over directions for a crystal without defects.", "It's in PBEsol since we don't run r²SCAN's linear response with spin–orbit coupling."], "caution": "Some of these results are doubtful; see the notes after them.", "structure": {"cell": {"a": 3.271}, "sites": [["Mg", "1a", 0, 0, 0], ["Au", "1b", 0.5, 0.5, 0.5]], "relaxed_in": "r²SCAN", "starting_structure": "a measured one from the Crystallography Open Database"}, "values": {"electron_phonon_coupling_lambda": 0.43, "lambda_by_the_element_that_moves": {"Mg": 0.07, "Au": 0.36}, "three_lowest_branches_share_of_lambda_percent": 87, "most_strongly_coupled_share_of_the_zone_that_gives_half_of_lambda_percent": 38, "superconducting_temperature_K": 0.21, "superconducting_temperature_at_other_mu_star_K": {"0.10": 0.43, "0.16": 0}, "superconducting_temperature_anisotropic_K": 0.35, "superconducting_temperature_by_mcmillans_formula_K": 0.24, "superconducting_temperature_by_allen_and_dynes_formula_K": 0.25, "superconducting_gap_meV": 0.033, "london_penetration_depth_nm": 27, "coherence_length_nm": 5900, "sommerfeld_coefficient_with_phonon_enhancement_mJ_per_K2_per_mol_of_formula_units": 1.9, "states_of_both_spins_at_fermi_level_per_eV_per_atom": 0.28, "plasma_energy_eV": 8.6, "root_mean_square_fermi_speed_1e6_m_per_s": 1.31, "coupling_weighted_logarithmic_mean_phonon_energy_meV": 7.3, "coupling_weighted_root_mean_square_phonon_energy_meV": 13, "lambda_times_mean_square_phonon_energy_meV2": 69, "phonon_energy_below_which_half_of_lambda_lies_meV": 6.5, "highest_phonon_energy_meV": 34}, "ground_state": {"method": "r²SCAN", "program": "dft", "energy_above_hull_meV_per_atom": 0, "magnetic_order": "none"}, "notes_on_the_results": {"notes": ["The values aren't for the structure given, but for the one to which it relaxes again in PBEsol without spin–orbit coupling, where its volume is 1.2% smaller.", "The anisotropic transition temperature is from equations that let the gap vary over the Fermi surface, and follow the density of states away from the Fermi level. At a quarter of that temperature, the middle 90% of the states at the Fermi level have gaps of 0.019 to 0.067 meV, a spread of 109% of their mean. With a transition under 1 K, that spread is unsure, and isn't among the values.", "With an eighth of the points on the mesh for the Fermi surface, λ comes out within 1%, and the transition within 0.1 K. The full mesh's density of states is within 3% of the converged one. The phonons' own mesh wasn't refined. At q = (0.5, 0, 0) and q = (0.5, 0.5, 0) in the reciprocal axes of the cell that is given, where a distortion would double the primitive cell, the phonons are merely interpolated, so an instability there could be missed.", "The remaining notes are on the crystal's structure and ground state.", "Learned potentials relaxed some other structures of this formula and put them higher, and DFT didn't calculate them, so one may still be lower."]}, "run_times": {"this_property": ["PBEsol single point (2 atoms, 256 k-points): 4 s on 4 vCPUs (AMD EPYC).", "PBEsol relaxation, 2 runs (2 atoms): 6 s (2,916 k-points, 5 steps) and 8 s (6,912 k-points, 4 steps) on 4 vCPUs (AMD EPYC).", "PBEsol+SOC DFPT electron–phonon coupling with its ground state, Boltzmann resistivity and Eliashberg equations (2 atoms, 1,458 k-points, 54-point q-mesh, 35,152-point fine k- and q-mesh): 8.9 min on 60 vCPUs (Intel Xeon).", "Together these used 9.0 vCPU-hours."]}}